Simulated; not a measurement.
{"formula": "Sc7C2Sb3", "space_group": "Cmmm", "property": "altermagnetism and spin splitting", "method": {"name": "r²SCAN", "program": "dft", "known_error": "Its classing of a given order agreed with a second analysis for all 137 antiferromagnets in our tests, so it is as sure as the calculated order and structure."}, "notes": ["The values leave out spin–orbit coupling.", "The remaining notes are on the crystal's structure and ground state.", "r²SCAN can give a metal moments that are too large, or that the real one lacks, and can choose the wrong order."], "values": {"is_altermagnet": false, "largest_spin_moment_within_a_sphere_μB": 0.28}, "structure": {"cell": {"a": 4.497, "b": 23.415, "c": 4.443}, "sites": [["Sc", "2a", 0, 0, 0], ["Sc", "4i", 0, 0.197, 0], ["Sc", "4i", 0, 0.4036, 0], ["Sc", "4j", 0, 0.0972, 0.5], ["C", "4i", 0, 0.0967, 0], ["Sb", "2c", 0.5, 0, 0.5], ["Sb", "4j", 0, 0.3132, 0.5]], "relaxed_in": "r²SCAN", "starting_structure": "a calculated one from the Alexandria database"}, "ground_state": {"method": "r²SCAN", "program": "dft", "energy_above_hull_meV_per_atom": 56, "magnetic_order": "antiferromagnetic"}, "notes_on_the_results": {"notes": ["In the calculated order, spins are parallel out to 8.99 Å, and opposed in all of the Sc2–Sc2 pairs at 9.23 Å and in none at 9.50 Å. An element's sites are numbered as they come in the structure. The real crystal's pattern can be another.", "It isn't an altermagnet, since a translation takes one spin's atoms to the other's, which makes the two spins' bands the same at every k-point. None of the orders that were searched is one."]}}